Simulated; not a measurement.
{"formula": "ScCrAs2", "space_group": "R-3m", "property": "band gap", "method": {"name": "HSE06, without phonons or spin–orbit coupling", "program": "dft", "known_error": "In our tests HSE06 closed several narrow gaps, of up to 0.3 eV, and an optical one of 0.75 eV. A zero can also be false where the real crystal has a lower symmetry."}, "notes": ["The run keeps the crystal's symmetry, so it could miss a gap that needs orbitals or charges to order.", "The remaining notes are on the crystal's structure and ground state.", "r²SCAN puts the magnetic metals Cr, Fe and Co too low in energy beside many of their compounds, so one that has been made can seem unstable, most of all where that element is among its competing phases.", "r²SCAN can give a metal moments that are too large, or that the real one lacks, and can choose the wrong order."], "values": {"band_gap_eV": 0.0}, "structure": {"cell": {"a": 3.796, "c": 17.776}, "sites": [["Sc", "3a", 0, 0, 0], ["Cr", "3b", 0, 0, 0.5], ["As", "6c", 0, 0, 0.2424]], "relaxed_in": "r²SCAN", "starting_structure": "a calculated one from the Alexandria database"}, "ground_state": {"method": "r²SCAN", "program": "dft", "energy_above_hull_meV_per_atom": 62, "band_gap_eV": 0.0, "magnetic_order": "ferromagnetic"}, "notes_on_the_results": {"notes": ["Neither spin has a gap at the Fermi level in HSE06."]}, "run_times": {"this_property": ["HSE06 single point with band energies (4 atoms, 196 k-points, bands at 3 k-points, spin-polarised): 22 s on 16 vCPUs (AMD EPYC).", "HSE06 single point (4 atoms, 196 k-points, spin-polarised): 12 s on 16 vCPUs (AMD EPYC).", "Together these used 9.1 vCPU-minutes."]}}